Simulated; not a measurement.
{"formula": "Ca12MgAg5", "space_group": "Immm", "property": "relaxed structure and formation energy", "method": {"name": "r²SCAN", "program": "dft", "known_error": "On alloys and other crystals with few anions or none in our tests, it missed measured formation enthalpies by 0.05 eV per atom and volumes by 1.5% on average. Its competing phases and elements may have used any of our builds. Put on one zero, their energies agreed within 0.13 meV per atom in nine of ten, but about one magnetic run in fifty ended in another state."}, "notes": ["A learned potential took the relaxation's first steps, and DFT finished it. No distortion of lower symmetry was looked for, except any that an order of spins or orbitals brings, so the crystal may be unstable against one.", "The hull is built from a list of measured and predicted phases of these elements, in the same method. Most of those were relaxed by a learned potential and then loosely by DFT, which in a few left the potential's cell as it was.", "In our tests the cohesive energies of 22 transition metals missed by 0.4 eV per atom on average, and a compound carries its elements' errors in proportion.", "The states at the Fermi level are averaged over about 0.1 eV.", "A label such as Ca1 counts that element's sites, in the structure's order.", "The formation energy is relative to fcc Ca, hcp Mg and fcc Ag.", "Our list of phases has no other structure of this formula, so none was compared."], "structure": {"cell": {"a": 9.967, "b": 10.224, "c": 11.36}, "sites": [["Ca", "8l", 0, 0.1918, 0.2662], ["Ca", "8m", 0.3045, 0, 0.1699], ["Ca", "8n", 0.2172, 0.3191, 0], ["Mg", "2a", 0, 0, 0], ["Ag", "2c", 0.5, 0.5, 0], ["Ag", "4h", 0, 0.3475, 0.5], ["Ag", "4j", 0.5, 0, 0.3753]], "relaxed_in": "r²SCAN", "before_relaxation": {"source": "a calculated one from the Alexandria database", "space_group": "Immm", "cell": {"a": 10.015, "b": 10.148, "c": 11.384}, "sites": [["Ca", "8l", 0, 0.1924, 0.2623], ["Ca", "8m", 0.3032, 0, 0.1693], ["Ca", "8n", 0.2181, 0.3179, 0], ["Mg", "2a", 0, 0, 0], ["Ag", "2c", 0.5, 0.5, 0], ["Ag", "4h", 0, 0.343, 0.5], ["Ag", "4j", 0.5, 0, 0.3739]]}}, "values": {"formation_energy_eV_per_atom": -0.187, "energy_above_hull_meV_per_atom": 19, "cohesive_energy_eV_per_atom": 2.47, "band_gap_eV": 0.0, "states_at_fermi_level_per_eV_per_atom": 0.84, "unenhanced_sommerfeld_coefficient_mJ_per_K2_per_mol_of_atoms": 1.97, "density_g_per_cm3": 3.0, "volume_Å3_per_atom": 32.16, "magnetic_order": "none", "dimensions_of_bonding": 3, "is_polar": false, "nearest_neighbours_Å": {"Ag–Ag": 2.83, "Ca–Ag": 3.04, "Ca–Mg": 3.6}, "neighbours": {"Ca1": "3 Ag (1 at 3.10, 1 at 3.30 and 1 at 3.54 Å), 1 Mg at 3.60 Å and 9 Ca at 3.78 to 3.94 Å", "Ca2": "3 Ag (1 at 3.04 and 2 at 3.16 Å), 1 Mg at 3.60 Å and 8 Ca at 3.78 to 3.90 Å", "Ca3": "4 Ag (2 at 3.18, 1 at 3.29 and 1 at 3.37 Å), 7 Ca at 3.70 to 3.94 Å and 1 Mg at 3.92 Å", "Mg": "12 Ca (8 at 3.60 and 4 at 3.92 Å) [icosahedron]", "Ag1": "8 Ca (4 at 3.30 and 4 at 3.37 Å) and 2 Ag at 3.55 Å", "Ag2": "8 Ca (2 at 3.10, 4 at 3.16 and 2 at 3.29 Å) and 2 Ag at 3.12 and 3.55 Å", "Ag3": "1 Ag at 2.83 Å and 8 Ca (2 at 3.04, 4 at 3.18 and 2 at 3.54 Å)"}, "lowest_mixture_of_other_formulas": [{"formula": "Ca5Ag3", "space_group": "I4/mcm", "share_of_atoms": 0.444, "formation_energy_eV_per_atom": -0.257, "structure_is_from": "the Materials Project"}, {"formula": "Ca4MgAg", "space_group": "F-43m", "share_of_atoms": 0.333, "formation_energy_eV_per_atom": -0.155, "structure_is_by_analogy": true}, {"formula": "Ca3Ag", "space_group": "Pnma", "share_of_atoms": 0.222, "formation_energy_eV_per_atom": -0.178, "structure_is_by_analogy": true}], "energy_above_that_mixture_meV_per_atom": 19}, "notes_on_the_results": {"notes": ["The relaxed crystal is itself among the listed phases, one from Alexandria.", "The relaxation ended with a net 0.36 μB in its cell of 18 atoms, which counts as only a trace, so the final run had no spin."]}, "run_times": {"relaxation_and_ground_state": ["The learned potential PET-MAD, first guess at the structure, which DFT may not use (18 atoms): 14 s on 4 vCPUs (AMD EPYC).", "r²SCAN single point, 2 runs (18 atoms): 24 s (72 k-points, light settings) and 45 s (16 k-points, spin-polarised) on 4 vCPUs (AMD EPYC).", "r²SCAN single point, 2 runs (18 atoms): 14 s (72 k-points, spin-polarised, light settings) and 17 s (192 k-points) on 16 vCPUs (AMD EPYC).", "r²SCAN relaxation, 2 runs (18 atoms, 72 k-points, spin-polarised, 6 steps): 71 to 82 s each on 16 vCPUs (AMD EPYC).", "r²SCAN single point with band energies (18 atoms, 96 k-points, bands at 90 k-points): 39 s on 16 vCPUs (AMD EPYC).", "Together these used 65 vCPU-minutes."]}}